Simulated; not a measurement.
{"step": "CH* → C* + H*", "covered_by": "O*, 10 in the cell, or 9.7 a nm²", "face": "Ir(111)", "about": "Part of a network of reactions for the thermal atomic layer deposition of Ir on itself. The slab was cut from the crystal at rev-vdW-DF2's lattice (a = 3.859 Å), and is 11.1 Å thick, with its lowest 67% of atoms held. In rev-vdW-DF2's tests of this slab with Cl, CO and an adatom, a finer k-mesh than the energies' moved an energy of adsorption by up to 0.02 eV (1.0%), a wider cell (where the site was the same) by 0.05 eV (2.3%), and more held layers by 0.06 eV (2.9%), where the percentages are of those energies' mean size.", "method": "Plane-wave PAW DFT in our DFT code. rev-vdW-DF2 made the structures and vibrations, from starts that learned potentials proposed, and r²SCAN+rVV10, optB88-vdW and RPBE are single points on those structures. optB88-vdW is close kin to rev-vdW-DF2, so their agreement shows little. RPBE has no dispersion, so it binds large fragments too weakly, to the slab and to each other. A star marks what is adsorbed. Energies are electronic, with no zero-point energy unless they say so. PET-MAD ran with D3 dispersion. The slab is Ir96, with its lowest 64 atoms held, in a cell of 1.03 nm² by 27.5 Å, with a dipole correction. Its k-mesh is 2×2 shifted for structures and 3×3 shifted for energies, which are extrapolated from a Gaussian smearing of 0.2 eV. Each energy had a search for lower electronic states. rev-vdW-DF2's also tested for a magnet, and the other methods have spin only where it found one. In a bond or a structure the slab's atoms are marked (s) and the layer's (l), and z is from the slab's highest atom under the layer alone. Atoms count as bonded within 1.22 times the sum of their covalent radii plus 0.1 Å, and hollows of different stacking aren't told apart. Wavenumbers are with the slab held still, so by the reduced mass the stretch of a bond to one of its atoms is too low, by up to about half where that atom is much the lighter. The layer is held still too, so the stretch of a heavy atom's bond to one of its light atoms can be several times too low. The layer's copies are spectators, and whatever the equation names is added to them. Every structure has that same count, which stay whole on the slab but are arranged anew, and its energy is taken against the layer alone, as its own search arranged it, which needn't be the lowest way. What is added can squeeze the spectators into the rest of a small cell, which can cost more than on a wide face at this coverage. Only a metal atom that is added, bare or in a complex, may bond to spectators, and not if one of its ligands is their like. Any other bond to one counts as another species, and so as another step. Whether such a layer would form, or last at a process's temperature, isn't tested here. Each reactant and product is at its lowest found, in a cell of its own with the whole layer.", "the_layer_alone_in_rev-vdW-DF2": {"copies_by_their_bonds": {"O to 3 Ir": 10}}, "search": "The learned potential PET-MAD began 18 scans and 40 guesses with the bonds half made, tried tops in 64 further arrangements of the spectators, and refined the lowest. DFT tried 3 of its lowest paths, and a lower one may exist. Moves between sites, of the spectators too, are taken to be faster than the step.", "known_errors": ["Against 15 barriers of small molecules on Ru, Rh, Ir and NiAl, derived from measurements (three are those of functionals that match molecular beams, one of them RPBE), the mean absolute error was 0.41 eV (46% of the mean size) in rev-vdW-DF2, 0.50 (55%) in r²SCAN+rVV10, 0.35 (39%) in optB88-vdW and 0.16 (18%) in RPBE. On average rev-vdW-DF2 put the 7 from the gas 0.56 eV (77%) too low, the 5 splittings on the surface 0.29 eV (31%) too low and the 3 recombinations 0.28 eV (22%) too high. In rev-vdW-DF2, 29 differences between them of over 0.2 eV (0.87 on average) were 58% off, and 86% had the right sign. So rev-vdW-DF2 missed our pass mark (0.2 eV and 25%, with differences under 50% off and 85% right in sign). RPBE met it. Trends between faces are barely tested. No measured case had a halogen, a precursor or a large ligand, or was on Mo or a silicide.", "That check is of clean faces. Among spectators only two values were checked, water's binding among O on Ru and CO's barrier to burning among O on Rh (with 0.44 of a layer, against the measured 0.5), and the mean absolute error was 0.18 eV (20% of the mean size) in rev-vdW-DF2, 0.33 (37%) in r²SCAN+rVV10, 0.18 (21%) in optB88-vdW and 0.27 (30%) in RPBE. These are too few for a pass.", "A lower arrangement may exist. A fragment that is no step's reactant has seldom had such a start.", "Of 161 random states and tops on covered faces, a search twice as long from another seed found one lower by over 0.1 eV for 29 (18%), by 1.12 eV at most, and only a higher one for 25. It found one for 1 of the 2 that had none.", "In 14 random cases with no spin in the narrower cells, VASP's r²SCAN+rVV10 gave the saddles' heights over their two ends within 0.008 eV of this program's on average (1.0% of their mean size), and 0.04 eV at worst."], "outcome": "The top is a saddle that was converged on DFT's forces, with a negative curvature along its mode. DFT relaxations from its two sides gave the structures before and after it. Those could stop at 0.05 eV/Å, so either may be a shelf and no true minimum.", "top_above_the_reactants_eV": {"covered": {"rev-vdW-DF2": 1.65, "r²SCAN+rVV10": 1.58, "optB88-vdW": 1.71, "RPBE": 1.75, "range": "0.17 eV, 10% of their mean size (0.13 eV without RPBE)"}, "clean": {"rev-vdW-DF2": 1.1, "r²SCAN+rVV10": 1.05, "optB88-vdW": 1.17, "RPBE": 1.17}}, "top_above_the_products_eV": {"covered": {"rev-vdW-DF2": 0.12, "r²SCAN+rVV10": 0.12, "optB88-vdW": 0.11, "RPBE": 0.09, "range": "0.03 eV, 27% of their mean size (0.01 eV without RPBE)"}, "clean": {"rev-vdW-DF2": 0.63, "r²SCAN+rVV10": 0.68, "optB88-vdW": 0.66, "RPBE": 0.62}}, "reaction_energy_eV": {"covered": {"rev-vdW-DF2": 1.53, "r²SCAN+rVV10": 1.47, "optB88-vdW": 1.6, "RPBE": 1.66, "range": "0.19 eV, 12% of their mean size (0.13 eV without RPBE)", "signs": "agree"}, "clean": {"rev-vdW-DF2": 0.47, "r²SCAN+rVV10": 0.37, "optB88-vdW": 0.5, "RPBE": 0.54}}, "rise_of_the_top_from_the_clean_face_eV": {"rev-vdW-DF2": 1.64, "r²SCAN+rVV10": 1.63, "optB88-vdW": 1.67, "RPBE": 1.71, "range": "0.08 eV, 5% of their mean size (0.04 eV without RPBE)", "signs": "agree"}, "rates": {"about": "By transition-state theory, at kT/h over the highest in free energy of the top and the two sides, with no tunnelling, diffusion or count of equivalent paths. Where two fragments meet, a constant is per site, and is to be multiplied by both coverages. The adsorbate's atoms vibrate harmonically on a rigid slab, with imaginary modes and those under 50 cm⁻¹ raised to that, which understates the entropy of what is loosely bound. They leave out the layer's own vibrations and the entropy of its arrangements.", "°C": [200, 300, 400], "forward": {"rev-vdW-DF2_zero_point_change_to_the_top_eV": -0.14, "rev-vdW-DF2_prefactor_over_the_top_at_300_°C_per_s": "1.2e+13", "log10_rate_constant_per_s": {"rev-vdW-DF2": [-3.1, -0.2, 1.9], "r²SCAN+rVV10": [-2.3, 0.4, 2.4], "optB88-vdW": [-3.7, -0.7, 1.4], "RPBE": [-4.1, -1.0, 1.1], "range": [1.8, 1.4, 1.3], "range_without_RPBE": [1.4, 1.1, 1.0]}}, "backward": {"rev-vdW-DF2_zero_point_change_to_the_top_eV": -0.05, "rev-vdW-DF2_prefactor_over_the_top_at_300_°C_per_s": "9.3e+12", "log10_rate_constant_per_s": {"rev-vdW-DF2": [12.1, 12.3, 12.5], "r²SCAN+rVV10": [12.2, 12.4, 12.5], "optB88-vdW": [12.3, 12.4, 12.5], "RPBE": [12.5, 12.6, 12.7], "range": [0.4, 0.3, 0.2], "range_without_RPBE": [0.2, 0.1, 0.0]}}}, "in_rev-vdW-DF2": {"apart": {"CH*": "C to 3 Ir", "C*": "C to 3 Ir", "H*": "H to 1 Ir"}, "along_the_path": {"before": {"eV_against_the_top_on_the_structures_mesh": -1.27, "parting_C1–H2_Å": 1.1, "bonded": "C to 3 Ir"}, "top": {"eV_against_the_top_on_the_structures_mesh": 0.0, "parting_C1–H2_Å": 1.6, "bonded": "C to 3 Ir; H to 1 Ir"}, "after": {"eV_against_the_top_on_the_structures_mesh": -0.17, "parting_C1–H2_Å": 2.24, "bonded": "C to 3 Ir; H to 1 Ir"}}, "at_the_top": {"bonds_to_the_slab_Å": {"C1–Ir(s)": [1.94, 1.94, 2.05], "H2–Ir(s)": [1.66]}, "bader_charge_e": -0.34, "bader_charges_e": {"C1": -0.4, "H2": 0.06}, "work_function_eV": {"the_layer_alone": 6.36, "with_it": 6.27}, "wavenumbers_cm-1": "842i 435 516 567 613 1871", "to_the_nearest_spectators_Å": ["H2–O(l) 3.13", "H2–O(l) 3.13", "C1–O(l) 3.94"], "structure_Å": "C1 0.00 0.00 1.12; H2 0.00 1.52 1.61; Ir(s) -1.37 -0.68 -0.08; Ir(s) 1.37 -0.68 -0.07; Ir(s) 0.00 1.69 -0.05; O(l) 2.62 3.19 1.26; O(l) -2.62 3.19 1.26; O(l) -1.35 -3.70 1.26"}}, "run_times": ["a search for a fragment's layers with the learned potential PET-MAD (114 atoms): 1,346 s on 16 vCPUs (AMD EPYC).", "anneals by molecular dynamics, and relaxations with a learned potential, and not DFT (106 atoms): 139 s on one shared H100.", "relaxations with a learned potential, and not DFT (106 atoms): 1 s on one shared H100.", "rev-vdW-DF2 relaxation of a slab in our DFT code, 5 runs (106 atoms): 68 to 176 s each on 16 vCPUs (AMD EPYC, Intel Xeon).", "rev-vdW-DF2 single point on a slab in our DFT code, with a search for lower electronic states, 3 runs (106 to 108 atoms): 48 to 1,399 s each on 16 vCPUs (AMD EPYC, Intel Xeon).", "a search for a fragment's poses with the learned potential PET-MAD (98 atoms): 98 s on 16 vCPUs (AMD EPYC).", "a search for a step's saddles with the learned potential PET-MAD, 2 runs (98 to 108 atoms): 766 to 991 s each on 16 vCPUs (AMD EPYC, Intel Xeon).", "a search for a fragment's poses among spectators with the learned potential PET-MAD (108 atoms): 436 s on 16 vCPUs (Intel Xeon).", "rev-vdW-DF2 search for a saddle and its ends in our DFT code, with the learned potential PET-MAD choosing the steps (108 atoms): 2,370 s on 16 vCPUs (Intel Xeon).", "r²SCAN+rVV10 single point on a slab in our DFT code, with a search for lower electronic states, 2 runs (106 to 108 atoms): 225 to 431 s each on 16 vCPUs (AMD EPYC, Intel Xeon).", "optB88-vdW single point on a slab in our DFT code, with a search for lower electronic states, 2 runs (106 to 108 atoms): 71 to 84 s each on 16 vCPUs (AMD EPYC).", "RPBE single point on a slab in our DFT code, with a search for lower electronic states, 2 runs (106 to 108 atoms): 48 to 82 s each on 16 vCPUs (AMD EPYC).", "rev-vdW-DF2 force constants of an adsorbate by finite differences in our DFT code (108 atoms): 207 s on 16 vCPUs (AMD EPYC)."]}